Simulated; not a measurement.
{"material": "amorphous Mg₃₉Al₃₇Hf₂₄ oxide", "family": "amorphous high-κ oxides", "design": {"base": "Al", "second": "Mg", "second_percent": 39, "third": "Hf", "third_percent": 24, "fourth": null, "fourth_percent": 0, "nitrogen": 0}, "nominal_atomic_percent": {"Al": 15.26, "Hf": 9.9, "Mg": 16.08, "O": 58.76}, "method": "One cell of this glass, which learned potentials quenched from the melt and DFT then relaxed. One cell's values scatter about the glass's. Springs kept the hot anions from pairing. So fast a quench leaves more disorder than a real glass has, and the composition may really crystallise or unmix. VASP then calculated the cells in r²SCAN+rVV10 at one k-point, without spin. A cell counts as relaxed if no force is over 0.15 eV/Å. A learned potential proposes how the ions follow a strain or a field, and directions in which it slides are pinned. That can leave one cell's modulus a fifth too high. The moduli are Voigt's averages, an upper bound. Neighbours are counted within 1.32 times the cation's usual distance to its three nearest anions, and their means are over the cations. The mean bond length averages each kind of bond's median. The formation energy is from the elements' crystals and molecules, whose runs had their own cutoff and k-meshes, with no correction. The electrons' responses are plain r²SCAN's. The spectrum is of independent electrons on a finer mesh, with the empty bands raised by HSE06's shift. Tauc's line is fitted where α is 30,000 to 200,000 per cm, and no gap is given where it ends well below the cells' lowest transitions. The index is at 633 nm, from ε∞ in a finite field, with that spectrum's dispersion.", "check_against_measurements": {"summary": "Against measurements on dense films and bulk glasses of oxides and oxynitrides, this method's mean error, and its root-mean-square error in a change, were: density 1% low and 5% (45 cases); Young's modulus 18% low and 21% (29 cases); index 1% high and 3% (34 cases); dielectric constant κ 3% low and 37% (76 cases); Tauc gap 13% low and 23% (31 cases, and 1 with no value). Over amorphous materials of all sorts, they were 1% high and 2% for 50 bond lengths, and 1% high and 13% for 53 coordination numbers. No formation energy or thermal conductivity was compared.", "properties": {"density": {"bar": "met", "least_change_taken_as_resolved": "12%"}, "Young's modulus": {"bar": "missed, with an error in a change of 21% (23% among films), against a bar of 11% and 64% for predicting no change", "least_change_taken_as_resolved": "26%"}, "refractive index": {"bar": "missed, with an error in a change of 4.1% among films, against a bar of 3.5% and 19% for predicting no change", "least_change_taken_as_resolved": "7%"}, "dielectric constant κ": {"bar": "missed, with an error in a change of 37% (45% among films), against a bar of 15% and 90% for predicting no change", "least_change_taken_as_resolved": "57%"}, "Tauc gap": {"bar": "missed, with an error in a change of 23%, against a bar of 9% and 39% for predicting no change", "least_change_taken_as_resolved": "26%"}, "mean bond length": {"bar": "missed, with an error in a change of 2.7% among films, against a bar of 2% and 22% for predicting no change", "least_change_taken_as_resolved": "4%"}, "mean coordination number": {"bar": "missed, with an error in a change of 13% (15% among films), against a bar of 10% and 69% for predicting no change", "least_change_taken_as_resolved": "17%"}}}, "atoms_in_the_cell": {"Al": 14, "Hf": 10, "Mg": 16, "O": 57}, "density_g_per_cm3": 4.967, "youngs_modulus_gpa": 131.622, "mean_coordination": 4.975, "mean_bond_length_angstrom": 1.968, "formation_energy_ev_per_atom": -3.247, "static_dielectric_constant": 10.379, "refractive_index": 1.776, "tauc_gap_ev": 5.392, "bulk_modulus_gpa": 106.232, "shear_modulus_gpa": 50.878, "electronic_dielectric_constant": 3.087, "hse06_gap_between_levels_at_gamma_ev": 4.747, "failures": [], "structure_from_the_learned_potential": {"cubic_cell_side_angstrom": 10.512, "positions_angstrom": {"Al": [[2.165, 7.46, 8.25], [5.753, 8.409, 9.639], [1.497, 4.797, 8.071], [1.096, 8.432, 0.295], [8.473, 9.092, 6.335], [2.71, 4.367, 2.971], [6.03, 0.063, 7.767], [8.847, 1.558, 5.562], [2.914, 3.057, 0.001], [5.639, 1.188, 4.934], [0.76, 0.898, 0.28], [6.413, 2.862, 7.137], [6.02, 8.954, 4.68], [7.645, 4.769, 1.548]], "Hf": [[9.043, 9.534, 9.11], [3.46, 6.711, 5.572], [6.844, 9.686, 1.691], [4.461, 7.311, 2.192], [1.008, 1.856, 7.892], [0.818, 7.504, 3.237], [9.099, 4.219, 7.67], [2.555, 10.365, 3.051], [6.496, 2.826, 10.209], [5.46, 4.19, 4.312]], "Mg": [[3.978, 4.087, 7.329], [7.754, 1.69, 2.621], [4.871, 5.359, 9.827], [10.024, 0.145, 3.537], [3.627, 10.13, 10.299], [3.511, 9.902, 6.165], [0.709, 9.474, 6.141], [0.251, 2.755, 2.922], [9.536, 3.402, 0.101], [2.47, 2.24, 5.005], [6.576, 5.774, 7.608], [7.778, 6.812, 3.884], [9.608, 6.385, 9.878], [2.051, 5.649, 0.263], [0.25, 5.264, 4.97], [4.831, 1.892, 2.142]], "O": [[2.36, 8.621, 9.6], [1.833, 0.525, 6.655], [1.305, 3.997, 3.967], [1.27, 1.254, 3.609], [3.736, 0.639, 4.514], [5.532, 6.938, 8.797], [3.827, 3.162, 3.516], [2.157, 3.994, 1.346], [9.192, 2.039, 3.914], [6.114, 1.64, 8.453], [9.875, 2.27, 6.793], [6.244, 10.399, 3.695], [1.088, 7.01, 1.329], [9.695, 6.584, 3.889], [5.04, 5.456, 5.927], [9.198, 5.258, 0.885], [4.569, 2.847, 0.416], [8.627, 10.222, 2.242], [2.879, 8.332, 2.728], [4.905, 9.736, 8.815], [6.353, 7.944, 2.966], [9.977, 8.26, 10.216], [2.205, 3.234, 6.985], [9.32, 10.34, 5.43], [7.488, 4.177, 6.438], [7.174, 1.567, 6.027], [5.444, 10.256, 6.141], [6.168, 2.4, 3.623], [6.96, 5.141, 3.199], [0.326, 3.638, 8.962], [10.33, 0.546, 9.294], [0.836, 9.262, 4.105], [1.134, 9.951, 1.211], [3.849, 6.222, 0.743], [2.859, 5.955, 7.39], [3.949, 5.666, 3.528], [3.557, 0.543, 1.556], [7.557, 9.722, 7.705], [1.073, 6.309, 9.13], [2.165, 1.547, 9.825], [6.395, 4.827, 0.354], [6.375, 1.003, 1.074], [5.032, 8.708, 0.763], [7.888, 3.039, 1.285], [9.853, 8.722, 7.402], [8.222, 3.096, 9.12], [7.36, 9.024, 10.248], [10.511, 2.126, 1.15], [7.41, 8.081, 5.401], [0.198, 5.095, 6.821], [4.986, 2.787, 5.953], [2.931, 4.354, 9.306], [4.439, 8.261, 4.936], [2.37, 8.336, 6.713], [8.433, 5.933, 8.386], [5.65, 4.088, 8.367], [1.736, 6.505, 4.623]]}}, "structure_relaxed_by_dft": {"cubic_cell_side_angstrom": 10.501, "positions_angstrom": {"Al": [[2.163, 7.452, 8.231], [5.753, 8.392, 9.631], [1.495, 4.788, 8.056], [1.106, 8.422, 0.294], [8.473, 9.072, 6.33], [2.712, 4.367, 2.982], [6.032, 0.058, 7.751], [8.831, 1.552, 5.559], [2.902, 3.058, 0.01], [5.625, 1.192, 4.929], [0.755, 0.895, 0.287], [6.404, 2.855, 7.138], [6.014, 8.955, 4.671], [7.639, 4.77, 1.55]], "Hf": [[9.043, 9.519, 9.098], [3.459, 6.709, 5.554], [6.838, 9.67, 1.685], [4.46, 7.307, 2.208], [0.999, 1.854, 7.895], [0.811, 7.513, 3.22], [9.085, 4.216, 7.654], [2.554, 10.357, 3.053], [6.484, 2.82, 10.203], [5.464, 4.184, 4.317]], "Mg": [[3.972, 4.091, 7.332], [7.749, 1.686, 2.614], [4.856, 5.351, 9.831], [10.02, 0.156, 3.531], [3.655, 10.095, 10.305], [3.5, 9.912, 6.173], [0.712, 9.464, 6.128], [0.247, 2.76, 2.919], [9.52, 3.398, 0.095], [2.446, 2.251, 4.993], [6.557, 5.76, 7.603], [7.77, 6.807, 3.887], [9.598, 6.381, 9.87], [2.048, 5.641, 0.261], [0.262, 5.266, 4.955], [4.827, 1.892, 2.139]], "O": [[2.362, 8.617, 9.578], [1.823, 0.522, 6.66], [1.321, 3.965, 3.995], [1.264, 1.256, 3.595], [3.729, 0.648, 4.524], [5.516, 6.921, 8.791], [3.832, 3.156, 3.509], [2.148, 3.992, 1.36], [9.179, 2.041, 3.914], [6.097, 1.631, 8.45], [9.857, 2.264, 6.788], [6.226, 10.394, 3.676], [1.091, 6.995, 1.321], [9.685, 6.592, 3.896], [5.035, 5.453, 5.933], [9.193, 5.255, 0.887], [4.56, 2.853, 0.417], [8.625, 10.21, 2.238], [2.867, 8.331, 2.704], [4.912, 9.72, 8.804], [6.362, 7.933, 2.948], [9.976, 8.251, 10.204], [2.202, 3.236, 6.994], [9.307, 10.326, 5.42], [7.468, 4.17, 6.422], [7.159, 1.557, 6.029], [5.44, 10.23, 6.127], [6.169, 2.4, 3.621], [6.956, 5.136, 3.202], [0.311, 3.644, 8.95], [10.311, 0.552, 9.288], [0.852, 9.264, 4.109], [1.128, 9.938, 1.219], [3.841, 6.216, 0.762], [2.849, 5.948, 7.372], [3.954, 5.659, 3.537], [3.561, 0.536, 1.553], [7.557, 9.706, 7.695], [1.07, 6.306, 9.113], [2.146, 1.562, 9.817], [6.386, 4.824, 0.357], [6.373, 1.004, 1.069], [5.028, 8.699, 0.762], [7.88, 3.04, 1.283], [9.857, 8.703, 7.393], [8.208, 3.087, 9.102], [7.363, 8.998, 10.236], [10.488, 2.125, 1.152], [7.399, 8.078, 5.392], [0.196, 5.091, 6.806], [4.978, 2.782, 5.952], [2.925, 4.358, 9.305], [4.435, 8.247, 4.874], [2.385, 8.325, 6.688], [8.415, 5.927, 8.383], [5.641, 4.08, 8.366], [1.749, 6.488, 4.575]]}}, "run_times": ["melt and quench on the learned potential PET-MAD-S 1.6 (with VASP's single points, to correct its pressure), 6 runs (97 to 104 atoms): 6,659 to 6,924 s each on 4 vCPUs (AMD EPYC).", "r²SCAN+rVV10 relaxation in VASP, 6 runs (97 to 104 atoms): 244 to 575 s each on 16 vCPUs (AMD EPYC, Intel Xeon).", "r²SCAN response to a field in VASP, 4 runs (97 to 104 atoms): 552 to 1,332 s each on 16 vCPUs (AMD EPYC, Intel Xeon).", "r²SCAN+rVV10 force constants in VASP, 4 runs (97 to 104 atoms): 451 to 988 s each on 16 vCPUs (AMD EPYC, Intel Xeon).", "r²SCAN+rVV10 elastic constants in VASP, 6 runs (97 to 104 atoms): 714 to 1,329 s each on 16 vCPUs (AMD EPYC, Intel Xeon).", "HSE06 levels in VASP, 4 runs (97 to 104 atoms): 93 to 226 s each on 16 vCPUs (Intel Xeon).", "r²SCAN optical spectrum in VASP, 4 runs (97 to 104 atoms): 377 to 817 s each on 16 vCPUs (AMD EPYC, Intel Xeon)."]}